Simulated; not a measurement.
{"formula": "UMoB4", "space_group": "Pbam", "property": "magnetic ground state among collinear orders", "method": {"name": "r²SCAN", "program": "dft", "known_error": "On compounds of Ce, Yb and the actinides in our tests, it told rightly whether a magnet has a net moment or is an antiferromagnet in 29 of 41, and gave moments to 30 of 43 that have no magnetic order."}, "notes": ["The moments are spins alone, and a site's is that within a sphere whose radius is about 0.4 of its atom's shortest bond.", "The values with spin–orbit coupling rest on a further run, with no atom moved and the spins started along c. All the others leave it out. A small change in an actinide's spin doesn't show that the coupling matters little.", "A partly filled 5f shell has several states in r²SCAN, and a calculation can end in one that is up to 0.1 eV per atom above the lowest, with another gap and another ranking of the magnetic orders. In our tests, r²SCAN's volumes for metals with moments on uranium ran from 4% too small to 7% too large.", "The moments on uranium are the spins alone, without the orbital moment, which opposes the spin and is usually as large or larger. The real moments on uranium, and their order, may be quite different, and in many such metals they vanish.", "The fillings of the 5f orbitals in these states weren't compared, so some of the difference between them may not be a coupling of the spins.", "DFT can miss strong correlation in the 5f bands of uranium, so the real states at the Fermi level may be quite different.", "r²SCAN can give a metal moments that are too large, or that the real one lacks, and can choose the wrong order."], "caution": "Some of these results are doubtful; see the notes after them.", "structure": {"cell": {"a": 5.945, "b": 11.544, "c": 3.692}, "sites": [["U", "4g", 0.1275, 0.1501, 0], ["Mo", "4g", 0.1355, 0.4101, 0], ["B", "4h", 0.0251, 0.6928, 0.5], ["B", "4h", 0.1149, 0.5469, 0.5], ["B", "4h", 0.1333, 0.9674, 0.5], ["B", "4h", 0.2122, 0.8125, 0.5]], "relaxed_in": "r²SCAN", "starting_structure": "a calculated one from the Materials Project"}, "values": {"magnetic_order": "antiferromagnetic", "kind_of_order_is_decided_in_this_method": true, "net_moment_μB_per_formula_unit": 0.0, "site_moments_μB": {"U": [1.46, -1.46], "Mo": [0.03, -0.03]}, "with_spin_orbit": {"sizes_of_spin_moments_μB": {"U": 1.23}}, "without_it_on_the_same_k_points": {"sizes_of_spin_moments_μB": {"U": 1.46}}, "list_of_orders": [{"order": "the ground state's order (spins opposed in all of the U–U pairs at 3.69 Å, 2/3 at 3.77 Å and half at 5.96 Å)", "energy_meV_per_magnetic_atom": -27}, {"order": "spins opposed in all of the U–U pairs at 3.69 Å, all at 3.77 Å and none at 5.96 Å", "energy_meV_per_magnetic_atom": -26}, {"order": "spins opposed in all of the U–U pairs at 3.69 Å, 2/3 at 3.77 Å and 3/4 at 5.96 Å", "energy_meV_per_magnetic_atom": -16.2}, {"order": "spins opposed in all of the U–U pairs at 3.69 Å, 1/3 at 3.77 Å and half at 5.96 Å", "energy_meV_per_magnetic_atom": -0.4}, {"order": "parallel spins", "energy_meV_per_magnetic_atom": 0}]}, "ground_state": {"method": "r²SCAN", "program": "dft", "energy_above_hull_meV_per_atom": 5}, "notes_on_the_results": {"notes": ["By their coarse meshes of k-points, the list's energies can be several meV off.", "Spins are opposed in all of the U–U pairs at 3.69 Å and in all at 3.76 Å.", "This is the lowest state found from 14 collinear starts. The list's distances and energies, per U, are from rougher runs with fewer k-points, on the structure relaxed from parallel spins. With the two compared states relaxed and with the full k-points, this state lies 29 meV per U below parallel spins. The list leaves out further states, from +5.5 up."]}}